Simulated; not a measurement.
{"formula": "Ca2Pt4CuSi3", "space_group": "P-4m2", "property": "Bader charges", "method": {"name": "r²SCAN, with Bader's analysis of the density", "program": "our DFT code", "known_error": "In our tests on over 100 crystals, our DFT code's and VASP's mean charges of an element differed by 0.01 e in the median, and by about 0.3 e at most, in perchlorates, where our DFT code's match a calculation with all the electrons."}, "notes": ["Sites are numbered by element in the order of the structure's list, and are given only where an element's atoms differ by 0.05 e or more.", "A Bader charge is not an oxidation state: in a salt it's usually smaller, and in an alloy it also counts how the atoms share the space.", "Our own script averages the atoms' charges, and gives any maximum of the density on a bond between two like atoms of a non-metal or metalloid to those atoms.", "Electrons between the atoms, as in an electride, count as an atom's unless the density has a maximum there.", "The values leave out spin–orbit coupling."], "structure": {"cell": {"a": 4.177, "c": 9.962}, "sites": [["Ca", "2g", 0, 0.5, 0.258], ["Pt", "1a", 0, 0, 0], ["Pt", "1b", 0.5, 0.5, 0], ["Pt", "2g", 0, 0.5, 0.6344], ["Cu", "1c", 0.5, 0.5, 0.5], ["Si", "1d", 0, 0, 0.5], ["Si", "2g", 0, 0.5, 0.8697]], "relaxed_in": "r²SCAN", "starting_structure": "a calculated one from the Alexandria database"}, "values": {"mean_charges_e": {"Ca": 1.45, "Pt": -1.48, "Cu": 0.17, "Si": 0.95}, "charges_of_unlike_sites_e": {"Pt1": -1.26, "Pt2": -1.28, "Pt3": -1.69, "Si1": 0.65, "Si2": 1.1}, "mean_basin_volumes_Å3": {"Ca": 12.8, "Pt": 24.5, "Cu": 12.8, "Si": 12.5}}, "ground_state": {"method": "r²SCAN", "program": "our DFT code", "energy_above_hull_meV_per_atom": 12, "magnetic_order": "none"}, "run_times": {"this_property": ["Our DFT code, r²SCAN single point with Bader charges (10 atoms, 486 k-points): 45 s on 4 vCPUs (AMD EPYC)."]}}